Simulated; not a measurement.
{"formula": "BaCu2V2O8", "space_group": "I-42d", "property": "relaxed structure and formation energy", "method": {"name": "r²SCAN", "program": "dft", "known_error": "On oxides and halides in our tests, it missed measured formation enthalpies by 0.07 eV per atom and volumes by 1% on average. Its competing phases and elements may have used any of our builds. Put on one zero, their energies agreed within 0.13 meV per atom in nine of ten, but about one magnetic run in fifty ended in another state."}, "notes": ["The hull is built from a list of measured and predicted phases of these elements, in the same method. Most of those were relaxed by a learned potential and then loosely by DFT, which in a few left the potential's cell as it was.", "In our tests the cohesive energies of 22 transition metals missed by 0.4 eV per atom on average, and a compound carries its elements' errors in proportion.", "A label such as Ba1 counts that element's sites, in the structure's order.", "The formation energy is relative to bcc Ba, fcc Cu, bcc V and O₂ molecules.", "Our list of phases has no other structure of this formula, so none was compared.", "r²SCAN can choose the wrong magnetic order, or give one to a crystal that really has none."], "caution": "Some of these results are doubtful; see the notes after them.", "values": {"formation_energy_eV_per_atom": -2.213, "energy_above_hull_meV_per_atom": 1, "cohesive_energy_eV_per_atom": 5.44, "band_gap_eV": 1.32, "gap_is_direct": false, "least_direct_gap_eV": 1.36, "density_g_per_cm3": 4.93, "volume_Å3_per_atom": 12.81, "magnetic_order": "antiferromagnetic", "kind_of_order_is_decided_in_this_method": true, "net_moment_μB_per_formula_unit": 0.0, "dimensions_of_bonding": 3, "is_polar": false, "nearest_neighbours_Å": {"V–O": 1.67, "Cu–O": 1.92, "Ba–O": 2.75}, "neighbours": {"Ba1": "12 O (4 at 2.75, 4 at 3.04 and 4 at 3.18 Å) [distorted BaO₁₂ cuboctahedron]", "Ba2": "12 O (4 at 2.76, 4 at 2.87 and 4 at 3.11 Å) [BaO₁₂ cuboctahedron]", "Cu": "6 O (4 at 1.92 to 1.97, 1 at 2.32 and 1 at 2.75 Å) [CuO₆ octahedron, uneven bonds, angles 81 to 100°]", "V1 and V2": "4 O at 1.67 to 1.78 Å [VO₄ tetrahedron, angles 105 to 115°]", "O1": "1 V at 1.67 Å, 1 Cu at 2.32 Å (V–O–Cu 127°) and 2 Ba at 2.75 and 3.11 Å", "O2": "1 V at 1.72 Å, 1 Cu at 1.95 Å (V–O–Cu 128°) and 2 Ba at 2.76 and 3.04 Å", "O3": "1 V at 1.71 Å, 2 Cu at 1.92 and 2.75 Å and 1 Ba at 2.87 Å", "O4": "1 V at 1.78 Å, 2 Cu at 1.94 and 1.97 Å and 1 Ba at 3.18 Å"}, "shortest_distances_of_other_pairs_Å": {"Cu–Cu": 2.86, "Cu–V": 3.27, "Ba–V": 3.43, "Ba–Cu": 3.61, "V–V": 3.79}, "lowest_mixture_of_other_formulas": [{"formula": "BaCuV2O7", "space_group": "Pnma", "share_of_atoms": 0.846, "formation_energy_eV_per_atom": -2.476, "structure_is_from": "the Materials Project"}, {"formula": "CuO", "space_group": "C2/c", "share_of_atoms": 0.154, "formation_energy_eV_per_atom": -0.771, "structure_is_from": "the Materials Project"}], "energy_above_that_mixture_meV_per_atom": 1}, "measured": ["Measured at an unlisted temperature: a = 12.744 Å and c = 8.148 Å (Vogt and Müller-Buschbaum, Zeitschrift für anorganische und allgemeine Chemie, 1990; COD 2002467). The relaxed volume is 0.7% larger. In the measured cell, the relaxed fractional coordinates put every atom within 0.08 Å of its measured place.", "Measured: volume 12.72 Å³/atom (diffraction)."], "structure": {"cell": {"a": 12.83, "c": 8.095}, "sites": [["Ba", "4a", 0, 0, 0], ["Ba", "4b", 0, 0, 0.5], ["Cu", "16e", 0.1575, 0.176, 0.2568], ["V", "8d", 0.4481, 0.25, 0.125], ["V", "8d", 0.9016, 0.25, 0.125], ["O", "16e", 0.021, 0.663, 0.0321], ["O", "16e", 0.0244, 0.6594, 0.5245], ["O", "16e", 0.1285, 0.1832, 0.4887], ["O", "16e", 0.1728, 0.6768, 0.269]], "relaxed_in": "r²SCAN", "before_relaxation": {"source": "a measured one from the Crystallography Open Database", "space_group": "I-42d", "cell": {"a": 12.744, "c": 8.148}, "sites": [["Ba", "4a", 0, 0, 0], ["Ba", "4b", 0, 0, 0.5], ["Cu", "16e", 0.16, 0.175, 0.2557], ["V", "8d", 0.4435, 0.25, 0.125], ["V", "8d", 0.9033, 0.25, 0.125], ["O", "16e", 0.019, 0.661, 0.03], ["O", "16e", 0.021, 0.662, 0.526], ["O", "16e", 0.133, 0.182, 0.494], ["O", "16e", 0.171, 0.676, 0.269]]}}, "notes_on_the_results": {"notes": ["DFT reaches this structure both by itself and after a learned potential has taken the relaxation's first steps. No distortion of lower symmetry was looked for, except any that an order of spins or orbitals brings, so the crystal may be unstable against one.", "Through its 12 O, each Ba shares faces with 2 Ba and 4 Cu, edges with 4 V, and corners with 4 Cu and 4 V. Through its 6 O, Cu shares faces with 2 Ba, edges with 2 Cu, and corners with 2 Ba and 6 V. Through its 4 O, each V shares edges with 2 Ba, and corners with 2 Ba and 6 Cu.", "The relaxed crystal is itself among the listed phases, one from the Materials Project, and the Materials Project or the COD lists a sample in its space group.", "The band gap is indirect, from the zone-boundary point k = (0.5, 0, 0.5) to a point near k = (0.75, 0.08, 0.11). The least direct gap lies at Γ. Here k is in the reciprocal axes of the conventional cell.", "Without a U, the gap in r²SCAN of a compound with moments on an open d shell can be several times too narrow."]}, "run_times": {"relaxation_and_ground_state": ["The learned potential PET-OMat, first guess at the structure, which DFT may not use (52 atoms): 14 s on 4 vCPUs (Intel Xeon).", "r²SCAN single point, 36 runs (spin-polarised): from 27 s (52 atoms, 3×3×3 k-mesh, light settings) to 2.6 min (52 atoms, 81 k-points) on 16 vCPUs (AMD EPYC), summing to 34 min.", "r²SCAN single point (52 atoms, 3×3×3 k-mesh, light settings): 55 s on 4 vCPUs (AMD EPYC).", "r²SCAN relaxation, 2 runs (52 atoms, 3×3×3 k-mesh, spin-polarised, 7 steps): 69 to 75 s each on 16 vCPUs (AMD EPYC).", "r²SCAN single point with band energies, 2 runs (52 atoms, 81 k-points, spin-polarised): 3.6 min (bands at 52 k-points) and 4.6 min (bands at 95 k-points) on 16 vCPUs (AMD EPYC).", "Together these used 12 vCPU-hours."]}}